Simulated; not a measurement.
{"formula": "LiAm(CN2)2", "space_group": "P2_1/m", "property": "electric field gradients and quadrupole couplings", "method": {"name": "r²SCAN", "program": "dft", "known_error": "In our tests on 74 crystals, none a known magnet or with a U, 83 quadrupole couplings lay typically 10% from the measured ones, but small ones can be far off, and in four salts with nearly degenerate d orbitals Fe's Mössbauer splittings were mostly 1.6 to 3 times too large."}, "notes": ["The gradients are for atoms at rest. Vzz is the tensor's principal value of largest size. A coupling is the size of eQVzz/h, for the isotope's tabulated quadrupole moment Q (Stone, IAEA, INDC(NDS)-0833, 2021). A site's number counts its element's sites in the structure's order.", "Spin–orbit coupling is left out, which can move the gradients at and beside Am. In our tests it moved some heavy elements' by next to nothing, and Bi's in Bi₂Se₃ by over half.", "The gradients are those of the magnetic state, whose order, uneven filling of the orbitals or slight distortion can give a site a gradient or an asymmetry that the structure's symmetry forbids. Where it makes a site's atoms differ, the largest is given. An NQR line leaves out the hyperfine field of that order, which would split it.", "The remaining notes are on the crystal's structure and ground state.", "Nearly all the compounds of Am from which the hull is built are copies of like elements' compounds, so a missing competing phase is likelier than usual.", "A partly filled 5f shell has several states in r²SCAN, and a calculation can end in one that is up to 0.1 eV per atom above the lowest, with another gap and another ranking of the magnetic orders. In our tests against measurement, r²SCAN bound trivalent americium too weakly, by about 0.8 eV for each Am atom, and tetravalent by 0.4. So it can make americium divalent where it really isn't.", "The ground state's moments on americium are the spins alone, without the orbital moments that spin–orbit coupling brings. In trivalent americium, the usual kind, the orbital moment cancels the spin, so americium may really have no moment.", "r²SCAN puts the filled 5f levels of americium too high and the empty ones too low, so the real gap may be much wider than r²SCAN's.", "With spin–orbit coupling a gap in r²SCAN is usually too narrow, so it needn't be nearer the real one than the gap without.", "r²SCAN can choose the wrong magnetic order, or give one to a crystal that really has none."], "caution": "Some of these results are doubtful; see the notes after them.", "structure": {"cell": {"a": 5.447, "b": 3.605, "c": 10.027, "beta": 100.8}, "sites": [["Li", "2e", 0.0824, 0.25, 0.3513], ["Am", "2e", 0.5289, 0.25, 0.8081], ["C", "2e", 0.7151, 0.25, 0.4707], ["C", "2e", 0.9193, 0.25, 0.1091], ["N", "2e", 0.1441, 0.25, 0.1546], ["N", "2e", 0.6924, 0.25, 0.0682], ["N", "2e", 0.6972, 0.25, 0.3454], ["N", "2e", 0.746, 0.25, 0.5939]], "relaxed_in": "r²SCAN", "starting_structure": "a guess, made by putting other elements into another crystal's structure, with its cell estimated from like compounds, by learned potentials and a fit to DFT's volumes"}, "values": {"sites": {"Li": {"Vzz_1e21_V_per_m2": 0.15, "asymmetry": 0.36, "isotope": "7Li", "quadrupole_coupling_size_MHz": 0.145, "highest_NQR_line_MHz": 0.074}, "Am": {"Vzz_1e21_V_per_m2": null}, "C1": {"Vzz_1e21_V_per_m2": -4.17, "asymmetry": 0.09}, "C2": {"Vzz_1e21_V_per_m2": -4.05, "asymmetry": 0.04}, "N1": {"Vzz_1e21_V_per_m2": 1.44, "asymmetry": 0.19, "Vzz_axis": "towards a neighbouring C", "isotope": "14N", "quadrupole_coupling_size_MHz": 0.71, "highest_NQR_line_MHz": 0.566}, "N2": {"Vzz_1e21_V_per_m2": 1.29, "asymmetry": 0.97, "isotope": "14N", "quadrupole_coupling_size_MHz": 0.637, "highest_NQR_line_MHz": 0.633}, "N3": {"Vzz_1e21_V_per_m2": 2.02, "asymmetry": 0.44, "Vzz_axis": "towards a neighbouring C", "isotope": "14N", "quadrupole_coupling_size_MHz": 0.999, "highest_NQR_line_MHz": 0.859}, "N4": {"Vzz_1e21_V_per_m2": 0.6, "asymmetry": 0.71, "Vzz_axis": "along c (towards a neighbouring C)", "isotope": "14N", "quadrupole_coupling_size_MHz": 0.298, "highest_NQR_line_MHz": 0.276}}}, "ground_state": {"method": "r²SCAN", "program": "dft", "energy_above_hull_meV_per_atom": 14, "magnetic_order": "ferromagnetic", "kind_of_order_is_decided_in_this_method": false}, "notes_on_the_results": {"notes": ["In 10²¹ V/m², Vzz comes out as +22.9 (asymmetry 0.51) at Am. That isn't given as a value, since the f shell may be partly filled, and this calculation can't be relied on for which of its orbitals are filled.", "By Löwdin's projections, N1's p orbital along the axis of Vzz holds 1.32 electrons, and the two across it 1.40 each on average; N2's p orbital along the axis of Vzz holds 1.30 electrons, and the two across it 1.37 each on average; N3's p orbital along the axis of Vzz holds 1.30 electrons, and the two across it 1.43 each on average. These counts move charge from anions to cations, so they compare only between sites with like neighbours, and to about 0.03 electron. In our tests an imbalance of under 0.2 electron followed the gradient poorly.", "Where the asymmetry is near 1, Vzz's sign and axis say little.", "The remaining notes are on the crystal's structure and ground state.", "The magnetic order is undecided, since the lowest states are too close to rank with confidence.", "The gap depends on the order: in r²SCAN and on the same k-points, another state, with opposed spins and no net moment, has a gap that is 0.14 eV wider."]}, "run_times": {"this_property": ["r²SCAN single point with electric field gradients (16 atoms, 224 k-points, spin-polarised): 47 s on 16 vCPUs (Intel Xeon).", "r²SCAN single point (16 atoms, 224 k-points, spin-polarised): 50 s on 16 vCPUs (Intel Xeon).", "Together these used 26 vCPU-minutes."]}}